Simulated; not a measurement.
{"formula": "Pb2P2O7", "space_group": "P-1", "property": "elastic stiffness", "method": {"name": "r²SCAN, from the stresses under strains of about 1% with the atoms relaxed, at 0 K", "program": "dft", "known_error": "In our tests of r²SCAN on semiconductors and insulators without moments, the bulk modulus was typically 6% from the measured one (167 crystals), and the shear modulus 4%, mostly too high (57)."}, "notes": ["The constants are the independent ones, in Voigt's notation, with x along a and y in the plane of a and b.", "The first three moduli are a polycrystal's, as Hill's means of Reuss's and Voigt's bounds, and they give the sound speeds and the Debye temperature. The hydrostatic bulk modulus is a single crystal's, in the limit of zero pressure. The minimum conductivity is Cahill's estimate of what vibrations alone would carry in the same solid fully disordered, at high temperature, and isn't the crystal's.", "An elastically stable crystal can still have unstable vibrations.", "The values leave out spin–orbit coupling.", "The remaining notes are on the crystal's structure and ground state.", "The gap in r²SCAN is typically 20 to 30% too narrow, by our tests.", "With spin–orbit coupling a gap in r²SCAN is usually too narrow, so it needn't be nearer the real one than the gap without."], "caution": "Some of these results are doubtful; see the notes after them.", "values": {"bulk_modulus_GPa": 50.8, "shear_modulus_GPa": 22.5, "young_modulus_GPa": 58.7, "poisson_ratio": 0.31, "elastically_stable": true, "elastic_constants_GPa": {"C11": 122, "C12": 18.3, "C13": 34.9, "C22": 106, "C23": 28.6, "C33": 107, "C44": 19.1, "C55": 13.6, "C66": 16.3, "C14": 3.7, "C15": 4.3, "C16": 1.5, "C24": 8.9, "C25": 9.4, "C26": -0.6, "C34": -0.6, "C35": 16.8, "C36": 1.1, "C45": 1.0, "C46": 5.0, "C56": -0.1}, "density_g_per_cm3": 6.29, "hydrostatic_bulk_modulus_GPa": 46.3, "bulk_modulus_bounds_GPa": [46.3, 55.4], "shear_modulus_bounds_GPa": [18.3, 26.7], "universal_anisotropy_index": 2.5, "bulk_over_shear_modulus": 2.26, "young_moduli_along_x_y_z_GPa": [109, 90.8, 76.0], "linear_compressibilities_along_x_y_z_per_TPa": [5.35, 8.19, 8.08], "longitudinal_sound_speed_km_per_s": 3.58, "transverse_sound_speed_km_per_s": 1.89, "mean_sound_speed_km_per_s": 2.11, "debye_temperature_K": 260, "minimum_lattice_thermal_conductivity_W_per_m_K": 0.7}, "measured": ["Measured: density 6.52 g/cm³."], "structure": {"cell": {"a": 6.973, "b": 6.999, "c": 12.829, "alpha": 83.16, "beta": 89.39, "gamma": 89.67}, "sites": [["Pb", "2i", 0.091, 0.31, 0.1453], ["Pb", "2i", 0.2467, 0.702, 0.3504], ["Pb", "2i", 0.3252, 0.2885, 0.8589], ["Pb", "2i", 0.3496, 0.8757, 0.6328], ["P", "2i", 0.1677, 0.8013, 0.0855], ["P", "2i", 0.1844, 0.1987, 0.4102], ["P", "2i", 0.2321, 0.3956, 0.5984], ["P", "2i", 0.4208, 0.7912, 0.8997], ["O", "2i", 0.008, 0.6819, 0.0434], ["O", "2i", 0.0102, 0.1336, 0.3558], ["O", "2i", 0.0879, 0.9663, 0.1379], ["O", "2i", 0.089, 0.4199, 0.6858], ["O", "2i", 0.1097, 0.2871, 0.5149], ["O", "2i", 0.2937, 0.8935, 0.9852], ["O", "2i", 0.2914, 0.6443, 0.8566], ["O", "2i", 0.2999, 0.3544, 0.3437], ["O", "2i", 0.3039, 0.6685, 0.154], ["O", "2i", 0.3013, 0.5835, 0.5387], ["O", "2i", 0.3173, 0.0297, 0.4489], ["O", "2i", 0.3947, 0.2599, 0.6383], ["O", "2i", 0.4039, 0.2989, 0.0433], ["O", "2i", 0.4703, 0.9571, 0.8175]], "relaxed_in": "r²SCAN", "starting_structure": "a measured one from the Crystallography Open Database"}, "ground_state": {"method": "r²SCAN", "program": "dft", "energy_above_hull_meV_per_atom": 0, "magnetic_order": "none"}, "notes_on_the_results": {"notes": ["The crystal is so anisotropic that its polycrystal's shear modulus, and what follows from that, is only a rough guide.", "The remaining notes are on the crystal's structure and ground state.", "The ground state's band edges weren't searched for again with spin–orbit coupling, so its gap with that may be too wide."]}, "run_times": {"this_property": ["r²SCAN relaxation in a fixed cell for the elastic constants, 13 runs (44 atoms, 36 k-points): from 37 s (1 step) to 1.9 min (7 steps) on 16 vCPUs, summing to 14 min."]}}